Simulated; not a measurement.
{"formula": "LaBiO3", "space_group": "C2/c", "property": "Pockels effect", "method": {"name": "the symmetry of the structure as r²SCAN relaxed it, within 0.03 Å", "program": "dft", "known_error": "It is exact for that structure, but the relaxation can lose a weak distortion, and can't find one that the starting structure's symmetry forbids."}, "notes": ["The values leave out spin–orbit coupling.", "The remaining notes are on the crystal's structure and ground state.", "With spin–orbit coupling a gap in r²SCAN is usually too narrow, so it needn't be nearer the real one than the gap without."], "caution": "The crystal's structure or ground state is in some doubt; see the notes after the results.", "structure": {"cell": {"a": 10.964, "b": 6.591, "c": 11.242, "beta": 108.61}, "sites": [["La", "4c", 0.25, 0.25, 0], ["La", "4e", 0, 0.2439, 0.25], ["Bi", "8f", 0.1347, 0.3526, 0.6375], ["O", "8f", 0.074, 0.3449, 0.0788], ["O", "8f", 0.1491, 0.4564, 0.8185], ["O", "8f", 0.1819, 0.0482, 0.3651]], "relaxed_in": "r²SCAN", "starting_structure": "a calculated one from the Alexandria database"}, "values": {"largest_r_pm_per_V": 0.0, "largest_n3r_pm_per_V": 0.0, "largest_n3r_over_the_permittivity_along_the_field_pm_per_V": 0.0}, "ground_state": {"method": "r²SCAN", "program": "dft", "energy_above_hull_meV_per_atom": 89, "magnetic_order": "none"}, "notes_on_the_results": {"notes": ["It is zero, since the crystal has an inversion centre.", "The remaining notes are on the crystal's structure and ground state.", "The crystal's relaxation began in space group Cc with 20 atoms in the primitive cell, and ended within 0.03 Å of the higher symmetry of space group C2/c.", "Another structure of this formula, one built by analogy with a form of LaAsO₃, in space group P2_1/m, lies 10 meV per atom below the crystal.", "Without spin–orbit coupling, a wide gap in r²SCAN of an oxide of Bi is typically within about 10% of the measured edge of absorption."]}}